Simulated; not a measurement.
{"formula": "Ag2NiTeO6", "space_group": "P-1", "property": "Bader charges", "method": {"name": "r²SCAN+U (U = 2.4 eV on Ni), with Bader's analysis of the density", "program": "our DFT code", "known_error": "In our tests on over 100 crystals, our DFT code's and VASP's mean charges of an element differed by 0.01 e in the median, and by about 0.3 e at most, in perchlorates, where our DFT code's match a calculation with all the electrons."}, "notes": ["Sites are numbered by element in the order of the structure's list, and are given only where an element's atoms differ by 0.05 e or more.", "A Bader charge is not an oxidation state: in a salt it's usually smaller, and in an alloy it also counts how the atoms share the space.", "Our own script averages the atoms' charges, and gives any maximum of the density on a bond between two like atoms of a non-metal or metalloid to those atoms.", "The values leave out spin–orbit coupling.", "The remaining notes are on the crystal's structure and ground state.", "r²SCAN+U can choose the wrong magnetic order, or give one to a crystal that really has none."], "caution": "The crystal's structure or ground state is in some doubt; see the notes after the results.", "structure": {"cell": {"a": 5.605, "b": 5.709, "c": 7.485, "alpha": 92.42, "beta": 90.2, "gamma": 93}, "sites": [["Ag", "2i", 0.2446, 0.1531, 0.0424], ["Ag", "2i", 0.2458, 0.168, 0.5408], ["Ni", "2i", 0.2641, 0.6997, 0.2477], ["Te", "2i", 0.2474, 0.7191, 0.749], ["O", "2i", 0.0478, 0.1123, 0.2899], ["O", "2i", 0.0689, 0.4324, 0.7006], ["O", "2i", 0.163, 0.7506, 0.9974], ["O", "2i", 0.3329, 0.7744, 0.5049], ["O", "2i", 0.4136, 0.0487, 0.7902], ["O", "2i", 0.463, 0.4231, 0.1997]], "relaxed_in": "r²SCAN+U (U = 2.4 eV on Ni)", "starting_structure": "a calculated one from the Open Quantum Materials Database"}, "values": {"mean_charges_e": {"Ag": 1.0, "Ni": 1.42, "Te": 3.36, "O": -1.13}, "charges_of_unlike_sites_e": {"O1": -1.06, "O2": -1.17, "O3": -1.16, "O4": -1.16, "O5": -1.06, "O6": -1.18}, "mean_basin_volumes_Å3": {"Ag": 15.0, "Ni": 9.5, "Te": 8.7, "O": 11.9}}, "ground_state": {"method": "r²SCAN+U", "program": "our DFT code", "energy_above_hull_meV_per_atom": 105, "magnetic_order": "ferrimagnetic"}, "notes_on_the_results": {"notes": ["The remaining notes are on the crystal's structure and ground state.", "The crystal's relaxation began in space group R-3 with 10 atoms in the primitive cell, and didn't keep that symmetry.", "The crystal has moments on Ag, which has no U, and in our tests on such compounds so narrow a gap in r²SCAN+U was typically a seventh of HSE06's."]}, "run_times": {"this_property": ["Our DFT code, r²SCAN+U single point with Bader charges (40 atoms, 256 k-points, spin-polarised): 6.7 min on 32 vCPUs (AMD EPYC)."]}}